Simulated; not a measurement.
{"formula": "SrAu2In", "space_group": "R-3m", "property": "optical response and colour of a metal", "method": {"name": "r²SCAN", "program": "dft", "known_error": "In our tests on 21 metals, its reflectance near 633 nm missed the measured one by 4 percentage points in the median, but by 19 to 28 in copper, TiN and AuAl₂, and in an earlier test by 38 in VN."}, "notes": ["The spectrum is that of independent particles, without local fields or spin–orbit coupling. The free electrons' damping isn't calculated, but taken as 0.1 eV. The transitions between bands are smeared by 0.1 eV, and their lifetimes, which would smooth peaks and dips, are left out.", "A reflectance is a flat surface's at normal incidence, and the colour is that of its mirror reflection in daylight. They and ε are means over polarisations. The film is free-standing and has that mean ε, and the sunlight is AM1.5G. The sphere is far smaller than the wavelength, and a value for a range is a mean over photon energy. The dip is the lowest clear local minimum from 390 to 750 nm, and its place is only rough.", "r²SCAN puts the filled d bands of Au too high, so any transitions from them begin too low, in a true metal by some tenths of an eV.", "The lowest plasmon is taken as the first energy at which ε₁ rises through zero with an ε₂ under 2, or under 5 if that zero is sharp. The strongest peak of energy loss can lie far higher. Over 8 eV ε₁ often grazes zero, so the plasmon can be many eV wide, and another zero could have counted. Its energy hasn't been tested against measurement."], "values": {"unscreened_plasma_energy_of_free_electrons_eV": 6.44, "least_unscreened_plasma_energy_over_polarisations_eV": 4.19, "polarisation_of_plasmon_and_onset": "across c", "lowest_plasmon_eV": 8.47, "interband_onset_eV": null, "reflectance_percent": {"450 nm": 33, "550 nm": 64, "633 nm": 69, "650 nm": 70}, "permittivity_at_633_nm": {"ε1": -9.3, "ε2": 7.0}, "dip_in_reflectance": {"wavelength_nm": 440, "reflectance_percent": 31}, "interband_ε2": {"0.5 eV": 37, "0.75 eV": 26, "1 eV": 11, "1.25 eV": 8.6, "1.5 eV": 9.6, "2 eV": 6.1, "3 eV": 6.7, "5 eV": 4.1}, "plasmonic_quality_−ε1/ε2_at_633_nm": 1.3, "colour_CIELAB": {"L*": 84, "a*": -5, "b*": 25, "C*": 26}, "sunlight_absorbed_by_an_opaque_piece_percent": 32, "daylight_through_a_10_nm_film_percent": 53, "width_of_hyperbolic_range_eV": 0.0, "absorption_of_a_small_sphere_in_water_um2_per_um3": {"400 to 700 nm": 33, "700 to 1350 nm": 5.3}, "mean_interband_ε2_from_800_to_2500_nm": 17}, "structure": {"cell": {"a": 4.756, "c": 15.533}, "sites": [["Sr", "3a", 0, 0, 0], ["Au", "6c", 0, 0, 0.2099], ["In", "3b", 0, 0, 0.5]], "relaxed_in": "r²SCAN", "starting_structure": "a calculated one from the Alexandria database"}, "ground_state": {"method": "r²SCAN", "program": "dft", "energy_above_hull_meV_per_atom": 65, "magnetic_order": "none"}, "notes_on_the_results": {"notes": ["The free electrons' plasma energy is 6.44 eV (7.3 across c and 4.2 along c). The plasmon is given for light polarised across c, where the crystal conducts best. With the transitions between bands, the lowest plasmon lies at 8.47 eV, where that polarisation's ε₁ rises through zero and ε₂, with the free electrons' part, is 1.6.", "Up to 8 eV, the mean ε₂ of the transitions between bands has a local peak of 7.7 at 3.4 eV. For light polarised across c, the ε₂ of the transitions between bands is already over 1 at 0.3 eV, the lowest energy that is looked at, so no onset is given. A clear window, in which it stays under 1 just above the plasmon, is looked for only where the plasmon lies under 5 eV.", "At 633 nm, by axis, ε is −13 + 5.7i across c and −1.0 + 9.5i along c. Depending on the polarisation, it reflects 82% across c and 44% along c, a contrast of 38 points.", "Between 0.5 and 5 eV, a small sphere of it in water absorbs with its most prominent peak at 2.61 eV, where its cross-section for each volume is 70 μm² per μm³ and ε is −3.6 + 3.1i for the polarisation that absorbs most. By 5 eV that cross-section has risen further, to 86. The sphere's plasmon needs ε₁ near −3.5 and a small ε₂.", "From 3.82 eV to 8 eV, the highest that is looked at, ε₁ is negative for one polarisation and positive for another, and that is the widest of several such stretches. But to count as hyperbolic it has to be larger in size than ε₂ in both, and no such range is 0.05 eV wide. Within that stretch it comes nearest at 4.12 eV, where ε is −2.1 + 5.3i across c and 1.9 + 4.7i along c."]}, "run_times": {"this_property": ["r²SCAN single point with independent-particle optics (4 atoms, 675 k-points, 66 bands, k·p interpolation between the k-points): 82 s on 4 vCPUs (Intel Xeon)."]}}